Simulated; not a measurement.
{"formula": "K2Zr(BO3)2", "space_group": "R-3m", "property": "point defect", "of": {"defect": "O vacancy"}, "method": {"name": "DD-RSH-CAM supercell at one k-point, with the atoms held where r²SCAN left them after a search in PBEsol, and corrected for its size", "program": "VASP 6.6.1, with our DFT code for the band gap and the permittivities, and pydefect 0.10.1 for the correction", "known_error": "Seven anion vacancies' levels were 0.2 eV from measured ones on average."}, "notes": ["Charges from +2 to −2 were calculated, in a supercell of 66 atoms whose images lie 10.0 Å apart. There, at one mean-value k-point, away from Γ, VASP relaxed eight defect structures with PBEsol, and then, with r²SCAN, the best at each charge that the defect held. A relaxation stops, often at its first step in the second functional, once it is predicted to gain under 4 meV more in the first or 8 meV in the second, and that gain is counted. One that runs out of steps may have up to 50 meV left. The size correction (after Kumagai and Oba) uses a static permittivity of 7.7 to 9.7 by axis.", "The remaining notes are on the crystal's structure and ground state.", "The gap in r²SCAN is typically 20 to 30% too narrow, by our tests."], "caution": "Some of these results are doubtful; see the notes after them.", "values": {"host_band_gap_eV": 7.6, "stable_charges": [2, 1, 0, -1], "transition_levels": [{"charges": "+2/+1", "above_valence_band_eV": 4.39, "below_conduction_band_eV": 3.21}, {"charges": "+1/0", "above_valence_band_eV": 4.6, "below_conduction_band_eV": 3.0}, {"charges": "0/-1", "above_valence_band_eV": 6.58, "below_conduction_band_eV": 1.01}]}, "structure": {"cell": {"a": 5.297, "c": 17.456}, "sites": [["K", "6c", 0, 0, 0.21], ["Zr", "3a", 0, 0, 0], ["B", "6c", 0, 0, 0.404], ["O", "18h", 0.15, 0.85, 0.5955]], "relaxed_in": "r²SCAN", "starting_structure": "a measured one from the Crystallography Open Database"}, "ground_state": {"method": "r²SCAN", "program": "our DFT code", "energy_above_hull_meV_per_atom": 0, "magnetic_order": "none"}, "notes_on_the_results": {"notes": ["VASP then ran DD-RSH-CAM on five of the defect's structures and on the perfect cell, with the atoms held. Those are the states that were stable in r²SCAN or might become so, and the hybrid hasn't tested any other charge. The valence-band top is the perfect cell's highest level, moved by r²SCAN's step from its k-point to the true top, and the gap of 7.6 eV is DD-RSH-CAM's by our DFT code. DD-RSH-CAM's share of exact exchange falls from 100% at short range to 33% at long range, which is the inverse of the crystal's electronic permittivity, and is half way between at 0.3 Å. Where a band edge is made of d levels whose shell isn't full, DD-RSH-CAM's gap can be far too wide: by 1 to 3 eV in the monoxides from MnO to NiO (Liu et al., 2020, J. Phys.: Condens. Matter 32, 015502). In our tests it is 0.7 eV too wide in TiO₂, whose shell is empty, and in LiCoO₂, whose cobalt has no moment, it is 6.5 eV where HSE06 gives 4.2.", "As the Fermi level rises through the gap, the defect's charge goes from +2 to +1, then 0, then −1. (+2/+1) lies 4.39 eV above the valence-band top and 3.21 eV below the conduction-band bottom. (+1/0) lies 4.60 eV above the valence-band top and 3.00 eV below the conduction-band bottom. (0/−1) lies 6.58 eV above the valence-band top and 1.01 eV below the conduction-band bottom.", "Counting from the valence-band top, the study from r²SCAN's energies, in HSE06's gap of 5.3 eV, has (+2/+1) at 2.76 eV; (+1/0) at 3.03 eV; (0/−1) at 4.92 eV. That puts (+2/+1) 2.54 eV, (+1/0) 2.27 eV and (0/−1) 0.38 eV below HSE06's conduction-band bottom.", "At a charge of +2, its nearest B (at first 1.38 Å away) moves about 0.5 Å outwards. At a charge of +1, with one unpaired electron and 42% of the atoms' spin on one B, its nearest B (at first 1.38 Å away) moves about 0.05 Å outwards. At a charge of 0, its nearest B (at first 1.38 Å away) moves about 0.25 Å inwards. At a charge of −1, with one unpaired electron and 75% of the atoms' spin on one Zr, its nearest B (at first 1.38 Å away) moves about 0.3 Å inwards.", "At a charge of −2, DD-RSH-CAM leaves a force of 1.0 eV/Å, net of any in the perfect cell, on an atom of a localised state that misses being stable by 0.16 eV, so that state might gain up to some tenths of an eV by relaxing.", "The charge +1 is stable by only 0.10 eV, which is within this method's error, so it may not be stable at all. In the study in r²SCAN, the last electron at a charge of −1 is bound hardly more deeply, if at all, than one that traps itself in the perfect crystal, which gains 0.34 eV with its self-interaction avoided. So it may belong or pass to the host, and that charge may not be stable."]}, "run_times": {"this_property": ["Our DFT code, r²SCAN DFPT permittivity and Born charges with their ground state (11 atoms, 108 k-points, further k-points of its own for the field's response): 9 s on 16 vCPUs (AMD EPYC).", "Our DFT code, RPA@r²SCAN dielectric matrix at one q-point with its ground state (11 atoms, 4 k-points, 1,269 empty bands, 150 eV screening cutoff): 6 s on 16 vCPUs (AMD EPYC).", "Our DFT code, DD-RSH-CAM single point (11 atoms, 50 k-points): 17 s on 16 vCPUs (Intel Xeon).", "Our DFT code, DD-RSH-CAM's screened stand-in single point with band energies (11 atoms, 50 k-points, bands at 1 k-point): 13 s on 16 vCPUs (AMD EPYC).", "Our DFT code, r²SCAN single point (11 atoms, 108 k-points): 6 s on 4 vCPUs (Intel Xeon).", "Our DFT code, HSE06 single point with band energies (11 atoms, 50 k-points, bands at 1 k-point): 9 s on 16 vCPUs (AMD EPYC).", "Our DFT code, r²SCAN single point with band energies (11 atoms, 196 k-points, bands at 4 k-points): 6 s on 4 vCPUs (Intel Xeon).", "Our DFT code, r²SCAN DFPT Γ-point phonons, permittivity and Born charges with their ground state (11 atoms, 108 k-points, further k-points of its own for the field's response): 14 s on 16 vCPUs (Intel Xeon).", "pydefect, finite-size charge corrections, 15 runs: 1 to 3 s each on 4 vCPUs (AMD EPYC), summing to 31 s.", "Its runs, timed or not, include those on the perfect crystal, and the semilocal search for the defect's structures."]}}